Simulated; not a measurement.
{"formula": "CeSi2P6", "space_group": "Cmc2_1", "property": "a calculation that gave no result", "of": {"calculation": "an absorption spectrum", "settings": {"gap": "HSE06", "wavelength": 589, "thickness": 500}}, "method": {"name": "an absorption spectrum, for the crystal as relaxed in r²SCAN", "program": "dft"}, "notes": ["The remaining notes are on the crystal's structure and ground state.", "r²SCAN leaves the 4f electron of trivalent Ce at the Fermi level, which can make an insulator a metal. A partly filled 4f shell has several states in r²SCAN, and a calculation can end in one that is up to 0.1 eV per atom above the lowest.", "In our tests on intermetallic compounds and pnictides of trivalent Ce, HSE06 narrowed the gap in over a third, and widened it in most others. So the gap in r²SCAN can be too wide as well as too narrow.", "r²SCAN can choose the wrong magnetic order, or give one to a crystal that really has none."], "caution": "The crystal's structure or ground state is in some doubt; see the notes after the results.", "structure": {"cell": {"a": 10.159, "b": 28.215, "c": 10.396}, "sites": [["Ce", "4a", 0, 0.041, 0], ["Ce", "4a", 0, 0.2342, 0.4614], ["Ce", "4a", 0, 0.3098, 0.9803], ["Ce", "4a", 0, 0.4191, 0.5747], ["Si", "8b", 0.1605, 0.0807, 0.3982], ["Si", "8b", 0.1705, 0.4338, 0.2171], ["Si", "8b", 0.171, 0.1783, 0.191], ["Si", "8b", 0.1771, 0.1649, 0.857], ["P", "4a", 0, 0.0427, 0.2966], ["P", "4a", 0, 0.0773, 0.7201], ["P", "4a", 0, 0.1558, 0.7226], ["P", "4a", 0, 0.2271, 0.1747], ["P", "4a", 0, 0.3186, 0.7003], ["P", "4a", 0, 0.3454, 0.3685], ["P", "4a", 0, 0.4249, 0.9371], ["P", "4a", 0, 0.4689, 0.1131], ["P", "8b", 0.1532, 0.0472, 0.5971], ["P", "8b", 0.1547, 0.3544, 0.2224], ["P", "8b", 0.1598, 0.4576, 0.8228], ["P", "8b", 0.1641, 0.2674, 0.6895], ["P", "8b", 0.1996, 0.4709, 0.4034], ["P", "8b", 0.2022, 0.1565, 0.3985], ["P", "8b", 0.2045, 0.1225, 0.0391], ["P", "8b", 0.2065, 0.242, 0.8866]], "relaxed_in": "r²SCAN", "starting_structure": "a calculated one from the Open Quantum Materials Database"}, "ground_state": {"method": "r²SCAN", "program": "dft", "energy_above_hull_meV_per_atom": 0, "magnetic_order": "ferromagnetic", "kind_of_order_is_decided_in_this_method": false}, "notes_on_the_results": {"notes": ["The electrons settled in another state when the spectrum was calculated.", "The remaining notes are on the crystal's structure and ground state.", "The magnetic order is undecided, since the lowest states are too close to rank with confidence."]}, "run_times": {"this_calculation": ["r²SCAN single point with independent-particle optics, with its SCF unconverged, 3 runs (72 atoms, 48 k-points, spin-polarised): from 53 min (1 k-point for the optics, 182 empty bands) to 1.9 h (378 empty bands) on 16 vCPUs (Intel Xeon), summing to 4.2 h.", "r²SCAN single point with independent-particle optics (72 atoms, 48 k-points, 1 k-point for the optics, 182 empty bands, spin-polarised): 1.9 h on 32 vCPUs (Intel Xeon).", "Together these used 129 vCPU-hours."]}}